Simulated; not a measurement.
{"formula": "Cr2Se3", "space_group": "P-1", "property": "Bader charges", "method": {"name": "r²SCAN, with Bader's analysis of the density", "program": "our DFT code", "known_error": "In our tests on over 100 crystals, our DFT code's and VASP's mean charges of an element differed by 0.01 e in the median, and by about 0.3 e at most, in perchlorates, where our DFT code's match a calculation with all the electrons."}, "notes": ["Sites are numbered by element in the order of the structure's list, and are given only where an element's atoms differ by 0.05 e or more.", "A Bader charge is not an oxidation state: in a salt it's usually smaller, and in an alloy it also counts how the atoms share the space.", "Our own script averages the atoms' charges, and gives any maximum of the density on a bond between two like atoms of a non-metal or metalloid to those atoms.", "Electrons between the atoms, as in an electride, count as an atom's unless the density has a maximum there.", "The remaining notes are on the crystal's structure and ground state.", "r²SCAN can give a metal moments that are too large, or that the real one lacks, and can choose the wrong order.", "r²SCAN's large moments on Cr made several metals' volumes over 5% too large in our tests."], "caution": "The crystal's structure or ground state is in some doubt; see the notes after the results.", "values": {"mean_charges_e": {"Cr": 1.24, "Se": -0.83}, "charges_of_unlike_sites_e": {"Se1": -0.84, "Se2": -0.85, "Se3": -0.7, "Se4": -0.83, "Se5": -0.94, "Se6": -0.83}, "mean_basin_volumes_Å3": {"Cr": 10.7, "Se": 26.8}}, "structure": {"cell": {"a": 6.961, "b": 7.308, "c": 8.612, "alpha": 89.61, "beta": 75.84, "gamma": 73.88}, "sites": [["Cr", "2i", 0.0266, 0.2502, 0.0016], ["Cr", "2i", 0.3201, 0.4072, 0.653], ["Cr", "2i", 0.3309, 0.6699, 0.1698], ["Cr", "2i", 0.3429, 0.9253, 0.657], ["Se", "2i", 0.0433, 0.9773, 0.1884], ["Se", "2i", 0.0568, 0.4941, 0.1931], ["Se", "2i", 0.2823, 0.1764, 0.4686], ["Se", "2i", 0.2913, 0.6818, 0.4713], ["Se", "2i", 0.3761, 0.6515, 0.8595], ["Se", "2i", 0.3955, 0.1527, 0.8521]], "relaxed_in": "r²SCAN", "starting_structure": "a calculated one from the Alexandria database"}, "ground_state": {"method": "r²SCAN", "program": "our DFT code", "energy_above_hull_meV_per_atom": 8, "magnetic_order": "ferromagnetic"}, "notes_on_the_results": {"notes": ["The remaining notes are on the crystal's structure and ground state.", "The crystal lies 8 meV per atom above another structure of this formula, a measured one (COD 1527062) in space group R-3.", "The ground state's bands, in r²SCAN, touch or overlap only slightly, and that functional can close a real gap."]}, "run_times": {"this_property": ["Our DFT code, r²SCAN single point with Bader charges (20 atoms, 320 k-points, spin-polarised): 3.4 min on 16 vCPUs (AMD EPYC)."]}}